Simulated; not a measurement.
{"formula": "Ba2PdF6", "space_group": "Cmce", "property": "quasiparticle band gap", "method": {"name": "G₀W₀ from r²SCAN, without phonons or spin–orbit coupling, but for the values that name the coupling", "program": "dft", "known_error": "In our tests on nine compounds of Fe, Co, Ni, Ru or Pt without moments, whose gaps are under 3 eV, G₀W₀ from r²SCAN missed the measured gap by 0.25 eV on average, and was usually too wide."}, "notes": ["For the gap with spin–orbit coupling, each band edge is moved as the coupling moves it in r²SCAN.", "Excitons absorb light below this gap: in our calculations on halides by 0.1 eV in a network with a narrow gap, as in PbI₂, and by 0.5 to 2.3 eV where the gap is wide or the complexes are separate, as in NaCl, LiF and Cs₂TiBr₆.", "The DFT code gives the quasiparticle levels, and our own scripts extrapolate them in plane waves and k-points and interpolate them onto a denser mesh of k-points.", "Coordinates of k are in the reciprocal axes of the conventional cell."], "caution": "Some of these results are doubtful; see the notes after them.", "structure": {"cell": {"a": 17.09, "b": 6.199, "c": 6.193}, "sites": [["Ba", "8d", 0.3396, 0, 0], ["Pd", "4a", 0, 0, 0], ["F", "8e", 0.25, 0.244, 0.25], ["F", "16g", 0.0825, 0.1581, 0.8416]], "relaxed_in": "r²SCAN", "starting_structure": "a measured one from the Crystallography Open Database"}, "values": {"band_gap_eV": 5.79, "gap_type": "direct, or nearly so", "valence_top_at": "zone-boundary point k = (0.5, 0.5, 0.5)", "conduction_bottom_at": "zone-boundary point k = (0.5, 0.5, 0.5)", "least_direct_gap_eV": 5.79, "numerical_error_eV": 0.06, "quasiparticle_weight_at_valence_top": 0.78, "quasiparticle_weight_at_conduction_bottom": 0.78, "gap_between_the_same_states_in_r²SCAN_eV": 2.21, "gap_between_the_same_states_with_bare_exchange_eV": 14.0, "band_gap_with_spin_orbit_eV": 5.72, "least_direct_gap_with_spin_orbit_eV": 5.72}, "ground_state": {"method": "r²SCAN", "program": "dft", "energy_above_hull_meV_per_atom": 0, "band_gap_eV": 2.21, "magnetic_order": "none"}, "notes_on_the_results": {"notes": ["Other k-points, in another valley or along a flat band, lie so near an edge in energy that whether the gap is direct is too close to tell. Taken at face value, the valence band is about as high at the zone-boundary point k = (1, 0, 0) as at the zone-boundary point k = (0.5, 0.5, 0.5), and the conduction band is 0.02 eV higher at a point near k = (0, 0.4, 0.33) than at the zone-boundary point k = (0.5, 0.5, 0.5).", "On 15 k-points, with the screening and the empty bands cut off at 100 eV, G₀W₀'s gap is an unconverged 5.72 eV. Extrapolating the mesh, from 6 and 15 points, changes that by −0.01 eV. Extrapolating the basis, by runs with harder PAW files and cutoffs of up to 260 eV on a coarser mesh, and by a remainder that is fitted to higher cutoffs in small cells, changes it by +0.07 eV. An edge lies between the mesh's points, where the correction is interpolated. The numerical error is about ±0.06 eV, mostly from the basis.", "G₀W₀ more than doubles r²SCAN's gap, so it depends more than usual on that start. In our tests on 14 such crystals, a start from HSE06 gave 0.1 to 1.3 eV more, with a median of 0.45."]}, "run_times": {"this_property": ["G₀W₀@r²SCAN quasiparticle energies with their ground state, 3 runs (18 atoms): from 19 s (4 k-points, 825 bands, 100 eV screening cutoff) to 52 s (4 k-points, 882 bands, 105 eV screening cutoff) on 4 vCPUs (AMD EPYC), summing to 1.7 min.", "G₀W₀@r²SCAN quasiparticle energies with their ground state, 2 runs (18 atoms): 18 s (15 k-points, 825 bands, 100 eV screening cutoff) and 39 s (4 k-points, 1,659 bands, 165 eV screening cutoff) on 16 vCPUs (AMD EPYC).", "G₀W₀@r²SCAN quasiparticle energies with their ground state (18 atoms, 4 k-points, 3,203 bands, 260 eV screening cutoff): 48 s on 60 vCPUs (Intel Xeon).", "r²SCAN single point with band energies (18 atoms, 36 k-points, bands at 5 k-points): 13 s on 4 vCPUs (AMD EPYC).", "r²SCAN+SOC single point with band energies (18 atoms, 36 k-points, with a search for the band edges over many further k-points): 22 s on 16 vCPUs (AMD EPYC).", "Together these used 77 vCPU-minutes."]}}